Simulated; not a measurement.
{"material": "amorphous Ba₂La₂O₅ on GaN", "family": "amorphous insulators on GaN and silicon carbide", "design": {"channel": "GaN", "host": "Ba", "guest": "La", "share": 0.5, "nitrogen": 0}, "what": "one periodic stack of amorphous Ba₂La₂O₅ and GaN(0001), with two interfaces", "formula": "Ba20Ga120La20H18N120O59", "method": "Quenched from the melt with the learned potential PET-MAD, and partly relaxed in r²SCAN with the channel's inner planes held. The barriers use this stack's line-up, HSE06 edges for the channel, and dielectric-dependent PBE0 edges for the vibrating glass. The channel is two mirrored halves, whose backs are capped with hydrogen and face each other across a gap.", "check_against_measurements": {"summary": "Barriers for holes were compared with 18 photoemission values from three groups, mostly of simple oxides on GaN. A change of insulator within one group's values was 0.63 eV off, against 1.03 eV for predicting no change, but among the metal oxides alone it was hardly better than predicting no change. Barriers for electrons failed the same check (1.6 eV off, no better than no change), and oxynitrides, the interface's own dipole and the other properties are unchecked.", "properties": {"barrier for holes": {"bar": "missed, with an error in a change of 0.63 eV, where 0.5 was allowed and predicting no change gives 1.03", "least_change_taken_as_resolved": "0.65 eV"}}, "failed": {"barrier for electrons": "an error in a change of 1.63 eV, against a bar of 0.50 and 1.60 for predicting no change"}}, "known_limit": "Against 12 measured cases on GaN and SiC, ten of this method's conduction edges were within about 0.8 eV, as often high as low. MgO's was about 3 eV too low, and that of an oxide of Al and Ti 1.5 eV too high. So a change in the barrier for electrons between insulators was no better than predicting none.", "caveats": ["By our own rule, a cell is partly crystallised if its cations' strongest Bragg peak is over half a perfect crystal's. Glassy ones have 0.15 to 0.4 of it, and some lie between.", "The hybrid's gaps of these glasses can miss those of real films by about 2 eV either way. Silica's is 9.9 eV against a measured 8.9 (Afanas'ev and Stesmans, 2000), and MgO's barriers on GaN are 2.3 eV for holes and 0.1 for electrons, against a measured 1.2 and 2.8 (Supardan and colleagues, 2019)."], "against_photoemission": "This very pair wasn't compared. In the check's La₂O₃ on GaN, the barrier for holes is 0.97 eV below one group's measured value. This design may miss by another amount.", "quench_ps": 13.8, "partly_crystallised": false, "strongest_bragg_peak_of_the_cations": 0.348, "barriers_ev": {"electrons": 1.199, "holes": -0.109}, "r2scan_gap_at_one_k_point_ev": 1.637, "largest_force_left_ev_angstrom": 0.233, "structure_from_learned_potential": {"lattice_angstrom": [[9.567, 5.524, 0.0], [-9.567, 5.524, 0.0], [0.0, 0.0, 50.251]], "sites_fractional": [["Ga", 0.0194, 0.5082, 0.5605], ["Ga", 0.168, 0.8417, 0.5612], ["Ga", 0.9936, 0.9958, 0.5604], ["Ga", 0.1826, 0.3344, 0.5537], ["Ga", 0.3435, 0.6695, 0.5609], ["Ga", 0.3316, 0.1824, 0.5529], ["Ga", 0.4802, 0.4816, 0.5552], ["Ga", 0.6648, 0.8304, 0.5503], ["Ga", 0.5015, 0.0023, 0.5605], ["Ga", 0.667, 0.3354, 0.5602], ["Ga", 0.837, 0.6621, 0.5622], ["Ga", 0.8378, 0.1789, 0.5611], ["N", 0.1795, 0.6793, 0.5472], ["N", 0.3355, 0.0103, 0.5472], ["N", 0.1548, 0.1566, 0.5433], ["N", 0.334, 0.5081, 0.5427], ["N", 0.501, 0.8373, 0.5452], ["N", 0.5076, 0.3354, 0.5428], ["N", 0.6609, 0.6571, 0.5485], ["N", 0.8306, 0.0032, 0.5466], ["N", 0.668, 0.1693, 0.5469], ["N", 0.8421, 0.4993, 0.5478], ["N", 0.9959, 0.8309, 0.547], ["N", 0.0107, 0.3363, 0.5466], ["Ga", 0.1682, 0.6684, 0.5079], ["Ga", 0.3333, 0.9997, 0.5072], ["Ga", 0.1641, 0.1644, 0.5049], ["Ga", 0.3333, 0.5023, 0.5048], ["Ga", 0.4972, 0.8337, 0.506], ["Ga", 0.5025, 0.3334, 0.5048], ["Ga", 0.6673, 0.6636, 0.5063], ["Ga", 0.836, 0.0037, 0.5065], ["Ga", 0.6666, 0.167, 0.5077], ["Ga", 0.8349, 0.4997, 0.5081], ["Ga", 1.0, 0.8328, 0.5078], ["Ga", 0.0002, 0.3342, 0.507], ["N", 0.0, 0.5, 0.4939], ["N", 0.1667, 0.8333, 0.4939], ["N", 0.0, 0.0, 0.4939], ["N", 0.1667, 0.3333, 0.4939], ["N", 0.3333, 0.6667, 0.4939], ["N", 0.3333, 0.1667, 0.4939], ["N", 0.5, 0.5, 0.4939], ["N", 0.6667, 0.8333, 0.4939], ["N", 0.5, 0.0, 0.4939], ["N", 0.6667, 0.3333, 0.4939], ["N", 0.8333, 0.6667, 0.4939], ["N", 0.8333, 0.1667, 0.4939], ["Ga", 0.0, 0.5, 0.455], ["Ga", 0.1667, 0.8333, 0.455], ["Ga", 0.0, 0.0, 0.455], ["Ga", 0.1667, 0.3333, 0.455], ["Ga", 0.3333, 0.6667, 0.455], ["Ga", 0.3333, 0.1667, 0.455], ["Ga", 0.5, 0.5, 0.455], ["Ga", 0.6667, 0.8333, 0.455], ["Ga", 0.5, 0.0, 0.455], ["Ga", 0.6667, 0.3333, 0.455], ["Ga", 0.8333, 0.6667, 0.455], ["Ga", 0.8333, 0.1667, 0.455], ["N", 0.1667, 0.6667, 0.4422], ["N", 0.3333, 1.0, 0.4422], ["N", 0.1667, 0.1667, 0.4422], ["N", 0.3333, 0.5, 0.4422], ["N", 0.5, 0.8333, 0.4422], ["N", 0.5, 0.3333, 0.4422], ["N", 0.6667, 0.6667, 0.4422], ["N", 0.8333, 1.0, 0.4422], ["N", 0.6667, 0.1667, 0.4422], ["N", 0.8333, 0.5, 0.4422], ["N", 0.0, 0.8333, 0.4422], ["N", 1.0, 0.3333, 0.4422], ["Ga", 0.1667, 0.6667, 0.4033], ["Ga", 0.3333, 1.0, 0.4033], ["Ga", 0.1667, 0.1667, 0.4033], ["Ga", 0.3333, 0.5, 0.4033], ["Ga", 0.5, 0.8333, 0.4033], ["Ga", 0.5, 0.3333, 0.4033], ["Ga", 0.6667, 0.6667, 0.4033], ["Ga", 0.8333, 1.0, 0.4033], ["Ga", 0.6667, 0.1667, 0.4033], ["Ga", 0.8333, 0.5, 0.4033], ["Ga", 0.0, 0.8333, 0.4033], ["Ga", 1.0, 0.3333, 0.4033], ["N", 0.0, 0.5, 0.3906], ["N", 0.1667, 0.8333, 0.3906], ["N", 0.0, 0.0, 0.3906], ["N", 0.1667, 0.3333, 0.3906], ["N", 0.3333, 0.6667, 0.3906], ["N", 0.3333, 0.1667, 0.3906], ["N", 0.5, 0.5, 0.3906], ["N", 0.6667, 0.8333, 0.3906], ["N", 0.5, 0.0, 0.3906], ["N", 0.6667, 0.3333, 0.3906], ["N", 0.8333, 0.6667, 0.3906], ["N", 0.8333, 0.1667, 0.3906], ["Ga", 0.0, 0.5, 0.3516], ["Ga", 0.1667, 0.8333, 0.3516], ["Ga", 0.0, 0.0, 0.3516], ["Ga", 0.1667, 0.3333, 0.3516], ["Ga", 0.3333, 0.6667, 0.3516], ["Ga", 0.3333, 0.1667, 0.3516], ["Ga", 0.5, 0.5, 0.3516], ["Ga", 0.6667, 0.8333, 0.3516], ["Ga", 0.5, 0.0, 0.3516], ["Ga", 0.6667, 0.3333, 0.3516], ["Ga", 0.8333, 0.6667, 0.3516], ["Ga", 0.8333, 0.1667, 0.3516], ["N", 0.1667, 0.6667, 0.3389], ["N", 0.3333, 1.0, 0.3389], ["N", 0.1667, 0.1667, 0.3389], ["N", 0.3333, 0.5, 0.3389], ["N", 0.5, 0.8333, 0.3389], ["N", 0.5, 0.3333, 0.3389], ["N", 0.6667, 0.6667, 0.3389], ["N", 0.8333, 1.0, 0.3389], ["N", 0.6667, 0.1667, 0.3389], ["N", 0.8333, 0.5, 0.3389], ["N", 0.0, 0.8333, 0.3389], ["N", 1.0, 0.3333, 0.3389], ["H", 0.3333, 1.0, 0.3186], ["H", 0.1667, 0.1667, 0.3186], ["H", 0.3333, 0.5, 0.3186], ["H", 0.5, 0.8333, 0.3186], ["H", 0.6667, 0.6667, 0.3186], ["H", 0.6667, 0.1667, 0.3186], ["H", 0.8333, 0.5, 0.3186], ["H", 0.0, 0.8333, 0.3186], ["H", 1.0, 0.3333, 0.3186], ["Ga", 0.0005, 0.4952, 0.9981], ["Ga", 0.1713, 0.8406, 0.9983], ["Ga", 0.0012, 0.9989, 0.0084], ["Ga", 0.1611, 0.3256, 0.9982], ["Ga", 0.3332, 0.6709, 0.996], ["Ga", 0.3366, 0.1686, 0.009], ["Ga", 0.4926, 0.4979, 0.9997], ["Ga", 0.6717, 0.8265, 0.9967], ["Ga", 0.5069, 1.0, 0.0076], ["Ga", 0.665, 0.3355, 0.9982], ["Ga", 0.8395, 0.6673, 0.9993], ["Ga", 0.8315, 0.1618, 0.9984], ["N", 0.1668, 0.6703, 0.0108], ["N", 0.3386, 0.0009, 0.0137], ["N", 0.1688, 0.1652, 0.0149], ["N", 0.3254, 0.4999, 0.0115], ["N", 0.5054, 0.8313, 0.0117], ["N", 0.5015, 0.3355, 0.0138], ["N", 0.6673, 0.6615, 0.012], ["N", 0.8322, 0.996, 0.0127], ["N", 0.669, 0.1709, 0.0129], ["N", 0.8343, 0.4976, 0.012], ["N", 0.0044, 0.8337, 0.0136], ["N", 0.9966, 0.3274, 0.0122], ["Ga", 0.1667, 0.666, 0.0503], ["Ga", 0.3322, 0.9976, 0.0536], ["Ga", 0.1665, 0.1688, 0.0541], ["Ga", 0.3319, 0.5003, 0.0506], ["Ga", 0.5002, 0.8293, 0.0517], ["Ga", 0.5038, 0.3371, 0.0528], ["Ga", 0.6673, 0.6662, 0.0509], ["Ga", 0.8301, 0.9994, 0.0522], ["Ga", 0.6696, 0.1702, 0.0522], ["Ga", 0.8344, 0.4999, 0.0509], ["Ga", 0.0, 0.8305, 0.0527], ["Ga", 0.9997, 0.3333, 0.051], ["N", 0.0, 0.5, 0.0644], ["N", 0.1667, 0.8333, 0.0644], ["N", 0.0, 0.0, 0.0644], ["N", 0.1667, 0.3333, 0.0644], ["N", 0.3333, 0.6667, 0.0644], ["N", 0.3333, 0.1667, 0.0644], ["N", 0.5, 0.5, 0.0644], ["N", 0.6667, 0.8333, 0.0644], ["N", 0.5, 0.0, 0.0644], ["N", 0.6667, 0.3333, 0.0644], ["N", 0.8333, 0.6667, 0.0644], ["N", 0.8333, 0.1667, 0.0644], ["Ga", 0.0, 0.5, 0.1034], ["Ga", 0.1667, 0.8333, 0.1034], ["Ga", 0.0, 0.0, 0.1034], ["Ga", 0.1667, 0.3333, 0.1034], ["Ga", 0.3333, 0.6667, 0.1034], ["Ga", 0.3333, 0.1667, 0.1034], ["Ga", 0.5, 0.5, 0.1034], ["Ga", 0.6667, 0.8333, 0.1034], ["Ga", 0.5, 0.0, 0.1034], ["Ga", 0.6667, 0.3333, 0.1034], ["Ga", 0.8333, 0.6667, 0.1034], ["Ga", 0.8333, 0.1667, 0.1034], ["N", 0.1667, 0.6667, 0.1161], ["N", 0.3333, 1.0, 0.1161], ["N", 0.1667, 0.1667, 0.1161], ["N", 0.3333, 0.5, 0.1161], ["N", 0.5, 0.8333, 0.1161], ["N", 0.5, 0.3333, 0.1161], ["N", 0.6667, 0.6667, 0.1161], ["N", 0.8333, 1.0, 0.1161], ["N", 0.6667, 0.1667, 0.1161], ["N", 0.8333, 0.5, 0.1161], ["N", 0.0, 0.8333, 0.1161], ["N", 1.0, 0.3333, 0.1161], ["Ga", 0.1667, 0.6667, 0.1551], ["Ga", 0.3333, 1.0, 0.1551], ["Ga", 0.1667, 0.1667, 0.1551], ["Ga", 0.3333, 0.5, 0.1551], ["Ga", 0.5, 0.8333, 0.1551], ["Ga", 0.5, 0.3333, 0.1551], ["Ga", 0.6667, 0.6667, 0.1551], ["Ga", 0.8333, 1.0, 0.1551], ["Ga", 0.6667, 0.1667, 0.1551], ["Ga", 0.8333, 0.5, 0.1551], ["Ga", 0.0, 0.8333, 0.1551], ["Ga", 1.0, 0.3333, 0.1551], ["N", 0.0, 0.5, 0.1678], ["N", 0.1667, 0.8333, 0.1678], ["N", 0.0, 0.0, 0.1678], ["N", 0.1667, 0.3333, 0.1678], ["N", 0.3333, 0.6667, 0.1678], ["N", 0.3333, 0.1667, 0.1678], ["N", 0.5, 0.5, 0.1678], ["N", 0.6667, 0.8333, 0.1678], ["N", 0.5, 0.0, 0.1678], ["N", 0.6667, 0.3333, 0.1678], ["N", 0.8333, 0.6667, 0.1678], ["N", 0.8333, 0.1667, 0.1678], ["Ga", 0.0, 0.5, 0.2067], ["Ga", 0.1667, 0.8333, 0.2067], ["Ga", 0.0, 0.0, 0.2067], ["Ga", 0.1667, 0.3333, 0.2067], ["Ga", 0.3333, 0.6667, 0.2067], ["Ga", 0.3333, 0.1667, 0.2067], ["Ga", 0.5, 0.5, 0.2067], ["Ga", 0.6667, 0.8333, 0.2067], ["Ga", 0.5, 0.0, 0.2067], ["Ga", 0.6667, 0.3333, 0.2067], ["Ga", 0.8333, 0.6667, 0.2067], ["Ga", 0.8333, 0.1667, 0.2067], ["N", 0.1667, 0.6667, 0.2195], ["N", 0.3333, 1.0, 0.2195], ["N", 0.1667, 0.1667, 0.2195], ["N", 0.3333, 0.5, 0.2195], ["N", 0.5, 0.8333, 0.2195], ["N", 0.5, 0.3333, 0.2195], ["N", 0.6667, 0.6667, 0.2195], ["N", 0.8333, 1.0, 0.2195], ["N", 0.6667, 0.1667, 0.2195], ["N", 0.8333, 0.5, 0.2195], ["N", 0.0, 0.8333, 0.2195], ["N", 1.0, 0.3333, 0.2195], ["H", 0.3333, 1.0, 0.2398], ["H", 0.1667, 0.1667, 0.2398], ["H", 0.3333, 0.5, 0.2398], ["H", 0.5, 0.8333, 0.2398], ["H", 0.6667, 0.6667, 0.2398], ["H", 0.6667, 0.1667, 0.2398], ["H", 0.8333, 0.5, 0.2398], ["H", 0.0, 0.8333, 0.2398], ["H", 1.0, 0.3333, 0.2398], ["O", 0.0639, 0.5231, 0.5963], ["Ba", 0.3609, 0.1066, 0.9342], ["O", 0.8483, 0.2101, 0.5972], ["O", 0.8286, 0.5013, 0.9135], ["La", 0.5638, 0.8739, 0.9318], ["O", 0.4166, 0.758, 0.6593], ["O", 0.6682, 0.7563, 0.7743], ["O", 0.5944, 0.0022, 0.8467], ["O", 0.4284, 0.7172, 0.896], ["O", 0.714, 0.0422, 0.6639], ["O", 0.1602, 0.7708, 0.8972], ["O", 0.4752, 0.2, 0.7061], ["Ba", 0.0755, 0.1509, 0.8067], ["O", 0.2241, 0.7266, 0.8357], ["O", 0.0676, 0.091, 0.6531], ["O", 0.6428, 0.3327, 0.9621], ["O", 0.1939, 0.8956, 0.9635], ["La", 0.6205, 0.4396, 0.6913], ["Ba", 0.8626, 0.7841, 0.7435], ["La", 0.2525, 0.7325, 0.6224], ["O", 0.036, 0.6654, 0.6452], ["La", 0.8537, 0.4489, 0.6197], ["O", 0.6008, 0.285, 0.7808], ["Ba", 0.5638, 0.5558, 0.6182], ["La", 0.6732, 0.8196, 0.6844], ["O", 0.5793, 0.0847, 0.9141], ["Ba", 0.1067, 0.3754, 0.7462], ["La", 0.8068, 0.095, 0.8697], ["La", 0.0605, 0.6862, 0.9382], ["Ba", 0.3101, 0.2908, 0.8714], ["Ba", 0.6415, 0.3197, 0.8745], ["O", 0.2018, 0.5774, 0.7131], ["Ba", 0.2801, 0.4712, 0.9352], ["O", 0.3483, 0.703, 0.9602], ["O", 0.8353, 0.3252, 0.8491], ["O", 0.3398, 0.0665, 0.8607], ["O", 0.3223, 0.3943, 0.7837], ["O", 0.8987, 0.0004, 0.8414], ["O", 0.8773, 0.6854, 0.9635], ["La", 0.9461, 0.1723, 0.6849], ["La", 0.1406, 0.7628, 0.7944], ["O", 0.5709, 0.4666, 0.8499], ["O", 0.7451, 0.7718, 0.6438], ["Ba", 0.3733, 0.2267, 0.7554], ["O", 0.4958, 0.4744, 0.9054], ["O", 0.1322, 0.2581, 0.9648], ["Ba", 0.6379, 0.5382, 0.8012], ["La", 0.309, 0.5176, 0.6813], ["Ba", 0.6951, 0.9632, 0.6163], ["La", 0.8066, 0.2918, 0.9352], ["O", 0.4859, 0.9777, 0.5967], ["O", 0.3164, 0.9985, 0.6545], ["O", 0.5323, 0.5996, 0.7046], ["La", 0.9812, 0.8486, 0.6288], ["O", 0.0046, 0.481, 0.9616], ["La", 0.3768, 0.8687, 0.8694], ["O", 0.7373, 0.8903, 0.9001], ["O", 0.8615, 0.1464, 0.7843], ["La", 0.6662, 0.5459, 0.9399], ["O", 0.4181, 0.376, 0.658], ["O", 0.3306, 0.3315, 0.5807], ["O", 0.1732, 0.8655, 0.5976], ["O", 0.2096, 0.0073, 0.7872], ["O", 0.8313, 0.652, 0.5988], ["O", 0.1796, 0.3819, 0.8428], ["Ba", 0.458, 0.0849, 0.8126], ["O", 0.1559, 0.565, 0.783], ["O", 0.8668, 0.9585, 0.7087], ["O", 0.8967, 0.3062, 0.7148], ["Ba", 0.094, 0.2749, 0.6164], ["O", 0.4667, 0.4688, 0.9643], ["La", 0.5875, 0.6679, 0.8741], ["Ba", 0.4405, 0.7192, 0.7471], ["O", 0.1646, 0.0933, 0.907], ["O", 0.1946, 0.2815, 0.7065], ["Ba", 0.3928, 0.1315, 0.612], ["Ba", 0.6832, 0.1338, 0.7447], ["La", 0.677, 0.9136, 0.806], ["O", 0.7635, 0.4124, 0.6621], ["O", 0.913, 0.6444, 0.7936], ["Ba", 0.9576, 0.0473, 0.9369], ["O", 0.0789, 0.3999, 0.6605], ["O", 0.9834, 0.0083, 0.5963], ["O", 0.5504, 0.9157, 0.7152], ["O", 0.6837, 0.8098, 0.961], ["Ba", 0.8633, 0.3754, 0.8003], ["La", 0.3091, 0.5524, 0.8136], ["Ba", 0.0557, 0.4932, 0.8716], ["O", 0.3928, 0.6564, 0.5953], ["Ba", 0.0738, 0.916, 0.8714], ["O", 0.634, 0.3472, 0.5958], ["La", 0.4919, 0.9938, 0.6787], ["La", 0.982, 0.5284, 0.6889], ["O", 0.832, 0.591, 0.7114], ["La", 0.2665, 0.1597, 0.6785], ["O", 0.9479, 0.261, 0.9039], ["O", 0.5329, 0.7017, 0.8319], ["O", 0.784, 0.1165, 0.9637], ["O", 0.4941, 0.9122, 0.7837]]}, "structure_after_r2scan": {"lattice_angstrom": [[9.567, 5.524, 0.0], [-9.567, 5.524, 0.0], [0.0, 0.0, 50.251]], "sites_fractional": [["Ga", 0.0171, 0.5062, 0.5606], ["Ga", 0.166, 0.8399, 0.5612], ["Ga", 0.9922, 0.9937, 0.5602], ["Ga", 0.1813, 0.3334, 0.5547], ["Ga", 0.3418, 0.6683, 0.5611], ["Ga", 0.3309, 0.1827, 0.5539], ["Ga", 0.4798, 0.482, 0.5557], ["Ga", 0.6631, 0.8297, 0.5512], ["Ga", 0.4995, 0.0015, 0.5607], ["Ga", 0.6649, 0.3337, 0.5601], ["Ga", 0.8353, 0.6605, 0.5621], ["Ga", 0.8354, 0.176, 0.5613], ["N", 0.1777, 0.6776, 0.5471], ["N", 0.3338, 0.0098, 0.5472], ["N", 0.1543, 0.1563, 0.5435], ["N", 0.3325, 0.5063, 0.5429], ["N", 0.4995, 0.8364, 0.5452], ["N", 0.506, 0.3353, 0.5428], ["N", 0.6603, 0.6571, 0.548], ["N", 0.8293, 0.0017, 0.5463], ["N", 0.6665, 0.1678, 0.5466], ["N", 0.8404, 0.4977, 0.5475], ["N", 0.9946, 0.8292, 0.5466], ["N", 0.009, 0.3346, 0.5467], ["Ga", 0.1682, 0.6684, 0.5082], ["Ga", 0.3331, 0.0001, 0.5077], ["Ga", 0.1641, 0.1645, 0.5054], ["Ga", 0.3331, 0.502, 0.5052], ["Ga", 0.4973, 0.8337, 0.5064], ["Ga", 0.5022, 0.3334, 0.5051], ["Ga", 0.6671, 0.6635, 0.5068], ["Ga", 0.8355, 0.0033, 0.5069], ["Ga", 0.6664, 0.1668, 0.5079], ["Ga", 0.8347, 0.4994, 0.5083], ["Ga", 0.9997, 0.8326, 0.508], ["Ga", 0.0004, 0.3339, 0.5075], ["N", 0.0, 0.5, 0.4939], ["N", 0.1667, 0.8333, 0.4939], ["N", 0.0, 0.0, 0.4939], ["N", 0.1667, 0.3333, 0.4939], ["N", 0.3333, 0.6667, 0.4939], ["N", 0.3333, 0.1667, 0.4939], ["N", 0.5, 0.5, 0.4939], ["N", 0.6667, 0.8333, 0.4939], ["N", 0.5, 0.0, 0.4939], ["N", 0.6667, 0.3333, 0.4939], ["N", 0.8333, 0.6667, 0.4939], ["N", 0.8333, 0.1667, 0.4939], ["Ga", 0.0, 0.5, 0.455], ["Ga", 0.1667, 0.8333, 0.455], ["Ga", 0.0, 0.0, 0.455], ["Ga", 0.1667, 0.3333, 0.455], ["Ga", 0.3333, 0.6667, 0.455], ["Ga", 0.3333, 0.1667, 0.455], ["Ga", 0.5, 0.5, 0.455], ["Ga", 0.6667, 0.8333, 0.455], ["Ga", 0.5, 0.0, 0.455], ["Ga", 0.6667, 0.3333, 0.455], ["Ga", 0.8333, 0.6667, 0.455], ["Ga", 0.8333, 0.1667, 0.455], ["N", 0.1667, 0.6667, 0.4422], ["N", 0.3333, 1.0, 0.4422], ["N", 0.1667, 0.1667, 0.4422], ["N", 0.3333, 0.5, 0.4422], ["N", 0.5, 0.8333, 0.4422], ["N", 0.5, 0.3333, 0.4422], ["N", 0.6667, 0.6667, 0.4422], ["N", 0.8333, 1.0, 0.4422], ["N", 0.6667, 0.1667, 0.4422], ["N", 0.8333, 0.5, 0.4422], ["N", 0.0, 0.8333, 0.4422], ["N", 1.0, 0.3333, 0.4422], ["Ga", 0.1667, 0.6667, 0.4033], ["Ga", 0.3333, 1.0, 0.4033], ["Ga", 0.1667, 0.1667, 0.4033], ["Ga", 0.3333, 0.5, 0.4033], ["Ga", 0.5, 0.8333, 0.4033], ["Ga", 0.5, 0.3333, 0.4033], ["Ga", 0.6667, 0.6667, 0.4033], ["Ga", 0.8333, 1.0, 0.4033], ["Ga", 0.6667, 0.1667, 0.4033], ["Ga", 0.8333, 0.5, 0.4033], ["Ga", 0.0, 0.8333, 0.4033], ["Ga", 1.0, 0.3333, 0.4033], ["N", 0.0, 0.5, 0.3906], ["N", 0.1667, 0.8333, 0.3906], ["N", 0.0, 0.0, 0.3906], ["N", 0.1667, 0.3333, 0.3906], ["N", 0.3333, 0.6667, 0.3906], ["N", 0.3333, 0.1667, 0.3906], ["N", 0.5, 0.5, 0.3906], ["N", 0.6667, 0.8333, 0.3906], ["N", 0.5, 0.0, 0.3906], ["N", 0.6667, 0.3333, 0.3906], ["N", 0.8333, 0.6667, 0.3906], ["N", 0.8333, 0.1667, 0.3906], ["Ga", 0.0, 0.5, 0.3516], ["Ga", 0.1667, 0.8333, 0.3516], ["Ga", 0.0, 0.0, 0.3516], ["Ga", 0.1667, 0.3333, 0.3516], ["Ga", 0.3333, 0.6667, 0.3516], ["Ga", 0.3333, 0.1667, 0.3516], ["Ga", 0.5, 0.5, 0.3516], ["Ga", 0.6667, 0.8333, 0.3516], ["Ga", 0.5, 0.0, 0.3516], ["Ga", 0.6667, 0.3333, 0.3516], ["Ga", 0.8333, 0.6667, 0.3516], ["Ga", 0.8333, 0.1667, 0.3516], ["N", 0.1667, 0.6667, 0.3389], ["N", 0.3333, 1.0, 0.3389], ["N", 0.1667, 0.1667, 0.3389], ["N", 0.3333, 0.5, 0.3389], ["N", 0.5, 0.8333, 0.3389], ["N", 0.5, 0.3333, 0.3389], ["N", 0.6667, 0.6667, 0.3389], ["N", 0.8333, 1.0, 0.3389], ["N", 0.6667, 0.1667, 0.3389], ["N", 0.8333, 0.5, 0.3389], ["N", 0.0, 0.8333, 0.3389], ["N", 1.0, 0.3333, 0.3389], ["H", 0.3333, 1.0, 0.3186], ["H", 0.1667, 0.1667, 0.3186], ["H", 0.3333, 0.5, 0.3186], ["H", 0.5, 0.8333, 0.3186], ["H", 0.6667, 0.6667, 0.3186], ["H", 0.6667, 0.1667, 0.3186], ["H", 0.8333, 0.5, 0.3186], ["H", 0.0, 0.8333, 0.3186], ["H", 1.0, 0.3333, 0.3186], ["Ga", 0.9995, 0.4942, 0.9979], ["Ga", 0.1696, 0.8403, 0.998], ["Ga", 0.002, 0.0005, 0.0069], ["Ga", 0.1597, 0.3247, 0.9978], ["Ga", 0.3313, 0.6703, 0.996], ["Ga", 0.3363, 0.1687, 0.0066], ["Ga", 0.4932, 0.4997, 0.9992], ["Ga", 0.6711, 0.8274, 0.9962], ["Ga", 0.507, 0.001, 0.0062], ["Ga", 0.666, 0.3371, 0.9979], ["Ga", 0.8385, 0.6675, 0.9988], ["Ga", 0.8303, 0.1624, 0.998], ["N", 0.1653, 0.67, 0.011], ["N", 0.3382, 0.0014, 0.0133], ["N", 0.1696, 0.1656, 0.0147], ["N", 0.3248, 0.4995, 0.0114], ["N", 0.5045, 0.832, 0.0116], ["N", 0.5007, 0.3357, 0.0133], ["N", 0.6675, 0.6629, 0.012], ["N", 0.8325, 0.9969, 0.0124], ["N", 0.6684, 0.1718, 0.0129], ["N", 0.8348, 0.4988, 0.0121], ["N", 0.0031, 0.8344, 0.0135], ["N", 0.996, 0.327, 0.0123], ["Ga", 0.1663, 0.666, 0.0501], ["Ga", 0.3325, 0.9983, 0.0529], ["Ga", 0.1669, 0.1686, 0.0534], ["Ga", 0.3315, 0.5002, 0.0503], ["Ga", 0.5002, 0.8299, 0.0512], ["Ga", 0.5029, 0.3364, 0.052], ["Ga", 0.6672, 0.6662, 0.0506], ["Ga", 0.8306, 0.9994, 0.0516], ["Ga", 0.6691, 0.17, 0.0518], ["Ga", 0.8343, 0.5, 0.0506], ["Ga", 0.9998, 0.831, 0.0522], ["Ga", 0.9995, 0.3331, 0.0507], ["N", 0.0, 0.5, 0.0644], ["N", 0.1667, 0.8333, 0.0644], ["N", 0.0, 0.0, 0.0644], ["N", 0.1667, 0.3333, 0.0644], ["N", 0.3333, 0.6667, 0.0644], ["N", 0.3333, 0.1667, 0.0644], ["N", 0.5, 0.5, 0.0644], ["N", 0.6667, 0.8333, 0.0644], ["N", 0.5, 0.0, 0.0644], ["N", 0.6667, 0.3333, 0.0644], ["N", 0.8333, 0.6667, 0.0644], ["N", 0.8333, 0.1667, 0.0644], ["Ga", 0.0, 0.5, 0.1034], ["Ga", 0.1667, 0.8333, 0.1034], ["Ga", 0.0, 0.0, 0.1034], ["Ga", 0.1667, 0.3333, 0.1034], ["Ga", 0.3333, 0.6667, 0.1034], ["Ga", 0.3333, 0.1667, 0.1034], ["Ga", 0.5, 0.5, 0.1034], ["Ga", 0.6667, 0.8333, 0.1034], ["Ga", 0.5, 0.0, 0.1034], ["Ga", 0.6667, 0.3333, 0.1034], ["Ga", 0.8333, 0.6667, 0.1034], ["Ga", 0.8333, 0.1667, 0.1034], ["N", 0.1667, 0.6667, 0.1161], ["N", 0.3333, 1.0, 0.1161], ["N", 0.1667, 0.1667, 0.1161], ["N", 0.3333, 0.5, 0.1161], ["N", 0.5, 0.8333, 0.1161], ["N", 0.5, 0.3333, 0.1161], ["N", 0.6667, 0.6667, 0.1161], ["N", 0.8333, 1.0, 0.1161], ["N", 0.6667, 0.1667, 0.1161], ["N", 0.8333, 0.5, 0.1161], ["N", 0.0, 0.8333, 0.1161], ["N", 1.0, 0.3333, 0.1161], ["Ga", 0.1667, 0.6667, 0.1551], ["Ga", 0.3333, 1.0, 0.1551], ["Ga", 0.1667, 0.1667, 0.1551], ["Ga", 0.3333, 0.5, 0.1551], ["Ga", 0.5, 0.8333, 0.1551], ["Ga", 0.5, 0.3333, 0.1551], ["Ga", 0.6667, 0.6667, 0.1551], ["Ga", 0.8333, 1.0, 0.1551], ["Ga", 0.6667, 0.1667, 0.1551], ["Ga", 0.8333, 0.5, 0.1551], ["Ga", 0.0, 0.8333, 0.1551], ["Ga", 1.0, 0.3333, 0.1551], ["N", 0.0, 0.5, 0.1678], ["N", 0.1667, 0.8333, 0.1678], ["N", 0.0, 0.0, 0.1678], ["N", 0.1667, 0.3333, 0.1678], ["N", 0.3333, 0.6667, 0.1678], ["N", 0.3333, 0.1667, 0.1678], ["N", 0.5, 0.5, 0.1678], ["N", 0.6667, 0.8333, 0.1678], ["N", 0.5, 0.0, 0.1678], ["N", 0.6667, 0.3333, 0.1678], ["N", 0.8333, 0.6667, 0.1678], ["N", 0.8333, 0.1667, 0.1678], ["Ga", 0.0, 0.5, 0.2067], ["Ga", 0.1667, 0.8333, 0.2067], ["Ga", 0.0, 0.0, 0.2067], ["Ga", 0.1667, 0.3333, 0.2067], ["Ga", 0.3333, 0.6667, 0.2067], ["Ga", 0.3333, 0.1667, 0.2067], ["Ga", 0.5, 0.5, 0.2067], ["Ga", 0.6667, 0.8333, 0.2067], ["Ga", 0.5, 0.0, 0.2067], ["Ga", 0.6667, 0.3333, 0.2067], ["Ga", 0.8333, 0.6667, 0.2067], ["Ga", 0.8333, 0.1667, 0.2067], ["N", 0.1667, 0.6667, 0.2195], ["N", 0.3333, 1.0, 0.2195], ["N", 0.1667, 0.1667, 0.2195], ["N", 0.3333, 0.5, 0.2195], ["N", 0.5, 0.8333, 0.2195], ["N", 0.5, 0.3333, 0.2195], ["N", 0.6667, 0.6667, 0.2195], ["N", 0.8333, 1.0, 0.2195], ["N", 0.6667, 0.1667, 0.2195], ["N", 0.8333, 0.5, 0.2195], ["N", 0.0, 0.8333, 0.2195], ["N", 1.0, 0.3333, 0.2195], ["H", 0.3333, 1.0, 0.2398], ["H", 0.1667, 0.1667, 0.2398], ["H", 0.3333, 0.5, 0.2398], ["H", 0.5, 0.8333, 0.2398], ["H", 0.6667, 0.6667, 0.2398], ["H", 0.6667, 0.1667, 0.2398], ["H", 0.8333, 0.5, 0.2398], ["H", 0.0, 0.8333, 0.2398], ["H", 1.0, 0.3333, 0.2398], ["O", 0.0603, 0.5172, 0.596], ["Ba", 0.3304, 0.0614, 0.9238], ["O", 0.8422, 0.2024, 0.5971], ["O", 0.8441, 0.5104, 0.9133], ["La", 0.557, 0.8687, 0.9308], ["O", 0.3949, 0.7403, 0.6593], ["O", 0.6261, 0.735, 0.776], ["O", 0.5782, 0.014, 0.8447], ["O", 0.4134, 0.7034, 0.8971], ["O", 0.6909, 0.0229, 0.6639], ["O", 0.1879, 0.8106, 0.9022], ["O", 0.4485, 0.1755, 0.7055], ["Ba", 0.0319, 0.1255, 0.8059], ["O", 0.1719, 0.7503, 0.8395], ["O", 0.0443, 0.074, 0.6529], ["O", 0.6488, 0.339, 0.962], ["O", 0.1877, 0.8957, 0.9635], ["La", 0.5955, 0.4196, 0.692], ["Ba", 0.8311, 0.7615, 0.7448], ["La", 0.2414, 0.7251, 0.6233], ["O", 0.0205, 0.6527, 0.6448], ["La", 0.8482, 0.4415, 0.6201], ["O", 0.5738, 0.2737, 0.7792], ["Ba", 0.5551, 0.5401, 0.6199], ["La", 0.6528, 0.8019, 0.6846], ["O", 0.5983, 0.0837, 0.9101], ["Ba", 0.0783, 0.3602, 0.7461], ["La", 0.7821, 0.0886, 0.8703], ["La", 0.0604, 0.6826, 0.9387], ["Ba", 0.2819, 0.2852, 0.8713], ["Ba", 0.6078, 0.3073, 0.8725], ["O", 0.1746, 0.5593, 0.7127], ["Ba", 0.2803, 0.4704, 0.935], ["O", 0.3407, 0.7007, 0.9604], ["O", 0.816, 0.3249, 0.8505], ["O", 0.3407, 0.0792, 0.8635], ["O", 0.2955, 0.3788, 0.7802], ["O", 0.8438, 0.9751, 0.8388], ["O", 0.8745, 0.6836, 0.9633], ["La", 0.9218, 0.1545, 0.6853], ["La", 0.1221, 0.7563, 0.7944], ["O", 0.5337, 0.4606, 0.8458], ["O", 0.7314, 0.7603, 0.6436], ["Ba", 0.338, 0.2055, 0.7536], ["O", 0.497, 0.4693, 0.9042], ["O", 0.1295, 0.2534, 0.9648], ["Ba", 0.6175, 0.5191, 0.798], ["La", 0.2834, 0.4978, 0.6816], ["Ba", 0.6837, 0.951, 0.6167], ["La", 0.8033, 0.2905, 0.9339], ["O", 0.4822, 0.9764, 0.5965], ["O", 0.2912, 0.9774, 0.6539], ["O", 0.5075, 0.5791, 0.7035], ["La", 0.9697, 0.8392, 0.6291], ["O", 0.0035, 0.4748, 0.9618], ["La", 0.371, 0.8499, 0.8661], ["O", 0.7195, 0.8791, 0.8996], ["O", 0.8267, 0.136, 0.7837], ["La", 0.6653, 0.5422, 0.9387], ["O", 0.3886, 0.3501, 0.6572], ["O", 0.3292, 0.3291, 0.5809], ["O", 0.1676, 0.8617, 0.5972], ["O", 0.1774, 0.9973, 0.7868], ["O", 0.8251, 0.6468, 0.5982], ["O", 0.1412, 0.3565, 0.84], ["Ba", 0.4244, 0.0813, 0.8123], ["O", 0.1291, 0.5466, 0.7855], ["O", 0.8452, 0.9401, 0.709], ["O", 0.8711, 0.2919, 0.7137], ["Ba", 0.0846, 0.2633, 0.6175], ["O", 0.4708, 0.4789, 0.9639], ["La", 0.5723, 0.6626, 0.8728], ["Ba", 0.4097, 0.7042, 0.7473], ["O", 0.1361, 0.08, 0.9032], ["O", 0.1708, 0.2655, 0.7062], ["Ba", 0.3866, 0.1252, 0.6133], ["Ba", 0.6547, 0.1259, 0.7444], ["La", 0.6384, 0.9047, 0.8064], ["O", 0.739, 0.4078, 0.6606], ["O", 0.8929, 0.6391, 0.7901], ["Ba", 0.9482, 0.0443, 0.9354], ["O", 0.0504, 0.3825, 0.6598], ["O", 0.9782, 0.0019, 0.5959], ["O", 0.5265, 0.899, 0.7156], ["O", 0.684, 0.8131, 0.9607], ["Ba", 0.8469, 0.3684, 0.8009], ["La", 0.2878, 0.5234, 0.8115], ["Ba", 0.0345, 0.4813, 0.8715], ["O", 0.3923, 0.6563, 0.5951], ["Ba", 0.0694, 0.8965, 0.8679], ["O", 0.6283, 0.3416, 0.5953], ["La", 0.4687, 0.9755, 0.6794], ["La", 0.9574, 0.5122, 0.689], ["O", 0.8048, 0.5703, 0.7119], ["La", 0.2414, 0.1392, 0.6785], ["O", 0.945, 0.2597, 0.9032], ["O", 0.4684, 0.7101, 0.8378], ["O", 0.7758, 0.1168, 0.9638], ["O", 0.4453, 0.893, 0.7847]]}, "definitions": "The barrier for holes is the channel's valence edge less the insulator's, and that for electrons is the insulator's conduction edge less the channel's. By our own rule, the glass's valence edge passes over one filled level for every 20 anions, which in oxides usually puts it 0.2 to 0.7 eV under the highest, and with nitrogen can put it further. Its conduction edge passes over up to as many empty levels that are spread over fewer than ten atoms.", "run_times": ["r²SCAN and HSE06 on the channel's crystal (4 atoms): 11 s on 16 vCPUs (Intel Xeon).", "melt, quench and vibrations of the glass with PET-MAD, 6 runs (90 atoms): 2,168 to 2,321 s each on 4 vCPUs (AMD EPYC).", "r²SCAN relaxation of the glass in the DFT code, 6 runs (90 atoms): 273 to 904 s each on 16 vCPUs (AMD EPYC, Intel Xeon).", "levels of the glass in the DFT code, once with HSE06 and twice with dielectric-dependent PBE0, 6 runs (90 atoms): 292 to 607 s each on 16 vCPUs (AMD EPYC, Intel Xeon).", "melt and quench of the insulator on the channel with PET-MAD, 10 runs (267 atoms): 807 to 1,455 s each on 16 vCPUs (AMD EPYC).", "r²SCAN relaxation of the stack in the DFT code, 10 runs (357 atoms): 957 to 1,558 s each on 16 vCPUs (Intel Xeon)."]}